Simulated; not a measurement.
{"formula": "WFeRu2", "space_group": "P4/mmm", "property": "plasma frequency and Fermi velocity", "method": {"name": "r²SCAN", "program": "The DFT code and BoltzTraP2 26.3.1", "known_error": "In our tests on 28 metals, its plasma frequencies missed the measured ones by 13% in the median and were mostly too high, most of all in the magnets Fe and FeSn, at 1.7 and 2.6 times the measured."}, "notes": ["BoltzTraP2 interpolated the bands from 1155 irreducible k-points. The sums over the Fermi surface are at 300 K, without spin–orbit coupling. The plasma frequency is Drude's, unscreened. All electrons are taken to have one mean free path λ, which isn't calculated. Correlations that make electrons heavier are left out.", "These are the figures of the magnetic order that is given, and can change much with that order.", "The remaining notes are on the crystal's structure and ground state.", "r²SCAN puts the magnetic metals Cr, Fe and Co too low in energy beside many of their compounds, so one that has been made can seem unstable, most of all where that element is among its competing phases.", "r²SCAN can give a metal moments that are too large, or that the real one lacks, and can choose the wrong order."], "caution": "The crystal's structure or ground state is in some doubt; see the notes after the results.", "values": {"plasma_frequency_eV": 4.81, "rms_fermi_velocity_1e5_m_per_s": 4.26, "resistivity_times_mean_free_path_1e-16_ohm_m2": 10.2, "lowest_plasma_frequency_eV": 4.41, "highest_plasma_frequency_eV": 5.0, "resistivity_times_mean_free_path_along_best_axis_1e-16_ohm_m2": 9.68, "resistivity_times_mean_free_path_along_worst_axis_1e-16_ohm_m2": 11.3}, "structure": {"cell": {"a": 3.921, "c": 3.563}, "sites": [["W", "1a", 0, 0, 0], ["Fe", "1c", 0.5, 0.5, 0], ["Ru", "2e", 0, 0.5, 0.5]], "relaxed_in": "r²SCAN", "starting_structure": "a calculated one from the Alexandria database"}, "ground_state": {"method": "r²SCAN", "program": "dft", "energy_above_hull_meV_per_atom": 104, "magnetic_order": "antiferromagnetic"}, "notes_on_the_results": {"notes": ["The plasma frequency is 5.00 eV in the ab plane and 4.41 along c, with a root mean square of 4.81. On their own k-mesh, these sums have 0.67 states per eV and atom at the Fermi level.", "The resistivity times λ is 9.68 × 10⁻¹⁶ Ω m² in the ab plane and 11.3 along c, with a harmonic mean of 10.2.", "The remaining notes are on the crystal's structure and ground state.", "Against the structure on which the magnetic orders were first compared, the lowest one's relaxation strains the crystal by up to 3.5%."]}, "run_times": {"this_property": ["r²SCAN single point with band energies, 8 runs (8 atoms, 1,872 k-points, spin-polarised): from 17 s (bands at 80 k-points) to 37 s (bands at 180 k-points) on 16 vCPUs, summing to 3.5 min.", "BoltzTraP2, band interpolation and Boltzmann transport, 4 runs (8 atoms, 16 bands): from 7 s (80 irreducible k-points) to 21 s (1,155 irreducible k-points) on 4 vCPUs (AMD EPYC), summing to 52 s.", "Together these used 59 vCPU-minutes."]}}